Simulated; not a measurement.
{"formula": "ScHfNi2", "space_group": "Fm-3m", "property": "orbital make-up of the electronic states", "method": {"name": "r²SCAN, with Löwdin's projections of the states", "program": "our DFT code", "known_error": "In our tests on 61 crystals, our DFT code and VASP agreed within 0.05 eV on a centre and 1 point on a share nine times in ten, but another choice of orbitals often changes a share by 10 to 60% of itself, and typically moves a centre by 0.1 eV, or by 0.3 for an early metal's d and 0.7 for a metal's p."}, "notes": ["Our DFT code projects the states on free atoms' orbitals, made orthogonal by Löwdin's method, and our own script averages over energy, so counts and shares are approximate.", "A shell's centre is the mean energy of the middle 80% of its filled states, over all its element's atoms, and its marks are the means around their 10% and 90% points. Its count includes its share of the bonds, so a formally empty shell has one too.", "Energies are from the Fermi level, and states are counted down to −12 eV, or −17 for Sc 3d and Hf 5d. A shell may have gaps between its marks, so its centre is a mean and needn't be a level. Weight in a distant band can pull a mark far out, and the centre too.", "Densities of states are of both spins, and are converged to about 5%, except beside narrow peaks and in dips. Those at the Fermi level are averaged over about 0.1 eV, so beside a steep edge they take in its tail.", "The rest of the states lies in shells that aren't named, such as most elements' outer s, or in no orbital, as between the atoms. Most metals' empty p shells aren't projected on, so their neighbours' counts and shares take in part of that weight.", "The d shell of Sc is wide enough to take in part of the neighbours' states, so its weight in the filled states and at the Fermi level can be too high.", "These states are calculated without spin–orbit coupling, which would split Hf 5d."], "values": {"filled_shells": {"Sc 3d": {"electrons_per_atom": 1.9, "centre_eV": -2.49, "lower_mark_eV": -4.2, "upper_mark_eV": -0.5}, "Hf 5d": {"electrons_per_atom": 3.2, "centre_eV": -2.62, "lower_mark_eV": -4.3, "upper_mark_eV": -0.5}, "Ni 3d": {"electrons_per_atom": 8.8, "centre_eV": -2.29, "lower_mark_eV": -3.3, "upper_mark_eV": -1.2}}, "states_at_the_fermi_level_per_eV_per_atom": 0.75, "mean_states_per_eV_per_atom_in_ranges_from_the_fermi_level": {"−1.5 to 0 eV": 0.64, "−0.3 to 0 eV": 0.73, "0 to 0.3 eV": 0.76, "0 to 1.5 eV": 0.89}, "shares_at_the_fermi_level_percent": {"Ni 3d": 35, "Hf 5d": 27, "Sc 3d": 18, "the rest": 20}, "states_at_the_fermi_level_per_eV_per_atom_of_its_element": {"Sc 3d": 0.53, "Hf 5d": 0.81, "Ni 3d": 0.53}}, "structure": {"cell": {"a": 6.306}, "sites": [["Sc", "4a", 0, 0, 0], ["Hf", "4b", 0.5, 0.5, 0.5], ["Ni", "8c", 0.25, 0.25, 0.25]], "relaxed_in": "r²SCAN", "starting_structure": "a calculated one from the Alexandria database"}, "ground_state": {"method": "r²SCAN", "program": "our DFT code", "energy_above_hull_meV_per_atom": 54, "magnetic_order": "none"}, "notes_on_the_results": {"notes": ["Within 1.5 eV of the Fermi level the density of states, per eV and atom and averaged over about 0.1 eV, is highest (1.85) at +0.95 eV. It stays above half of that from +0.53 to +1.08 eV. Within 1.5 eV of the Fermi level it is lowest (0.22) at +1.25 eV.", "The remaining notes are on the crystal's structure and ground state.", "Another structure of this formula, one from Alexandria in space group Amm2, lies 38 meV per atom below the crystal."]}, "run_times": {"this_property": ["Our DFT code, r²SCAN single point with density of states (4 atoms, 10×10×10 k-mesh, 18×18×18 k-mesh for the density of states): 26 s on 4 vCPUs (Intel Xeon)."]}}